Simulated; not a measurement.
{"formula": "IrCu4Zn4", "space_group": "I4/mmm", "property": "Bader charges", "method": {"name": "r²SCAN, with Bader's analysis of the density", "program": "our DFT code", "known_error": "In our tests on over 100 crystals, our DFT code's and VASP's mean charges of an element differed by 0.01 e in the median, and by about 0.3 e at most, in perchlorates, where our DFT code's match a calculation with all the electrons."}, "notes": ["A Bader charge is not an oxidation state: in a salt it's usually smaller, and in an alloy it also counts how the atoms share the space.", "Our own script averages the atoms' charges, and gives any maximum of the density on a bond between two like atoms of a non-metal or metalloid to those atoms.", "Electrons between the atoms, as in an electride, count as an atom's unless the density has a maximum there.", "The values leave out spin–orbit coupling."], "structure": {"cell": {"a": 7.797, "c": 3.75}, "sites": [["Ir", "2a", 0, 0, 0], ["Cu", "8i", 0.3398, 0, 0], ["Zn", "8h", 0.3325, 0.3325, 0]], "relaxed_in": "r²SCAN", "starting_structure": "a calculated one from the Alexandria database"}, "values": {"mean_charges_e": {"Ir": -0.96, "Cu": -0.07, "Zn": 0.31}, "mean_basin_volumes_Å3": {"Ir": 18.9, "Cu": 12.2, "Zn": 11.6}}, "ground_state": {"method": "r²SCAN", "program": "our DFT code", "energy_above_hull_meV_per_atom": 57, "magnetic_order": "none"}, "run_times": {"this_property": ["Our DFT code, r²SCAN single point with Bader charges (9 atoms, 1,029 k-points): 39 s on 4 vCPUs (Intel Xeon)."]}}